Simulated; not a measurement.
{"formula": "Ta3PoI7", "space_group": "P3m1", "property": "orbital make-up of the electronic states", "method": {"name": "r²SCAN+rVV10, with Löwdin's projections of the states", "program": "our DFT code", "known_error": "In our tests on 61 crystals, our DFT code and VASP agreed within 0.05 eV on a centre and 1 point on a share nine times in ten, but another choice of orbitals often changes a share by 10 to 60% of itself, and typically moves a centre by 0.1 eV, or by 0.3 for an early metal's d and 0.7 for a metal's p."}, "notes": ["Our DFT code projects the states on free atoms' orbitals, made orthogonal by Löwdin's method, and our own script averages over energy, so counts and shares are approximate.", "A shell's centre is the mean energy of the middle 80% of its filled states, over all its element's atoms, and its marks are the means around their 10% and 90% points. Its count includes its share of the bonds, so a formally empty shell has one too.", "Energies are from the valence-band top, and states are counted down to −17 eV. A shell may have gaps between its marks, so its centre is a mean and needn't be a level. Weight in a distant band can pull a mark far out, and the centre too.", "The shares of the highest filled and the lowest empty state are means over any states that are degenerate with them. Those within 0.3 eV can differ, since a flatter band nearby can outweigh that state.", "The rest of the states lies in shells that aren't named, such as most elements' outer s, or in no orbital, as between the atoms. Most metals' empty p shells aren't projected on, so their neighbours' counts and shares take in part of that weight.", "These states are calculated without spin–orbit coupling, which would split I 5p, Po 6p and Ta 5d.", "The remaining notes are on the crystal's structure and ground state.", "Nearly all the compounds of Po from which the hull is built are copies of like elements' compounds, so a missing competing phase is likelier than usual.", "Without spin–orbit coupling, the gap in r²SCAN+rVV10 of a compound of Pb, Bi or Po can be far wider than the real one, as it is in PbTe and Bi₂Te₃.", "With spin–orbit coupling a gap in r²SCAN+rVV10 is usually too narrow, so it needn't be nearer the real one than the gap without."], "values": {"filled_shells": {"Ta 5d": {"electrons_per_atom": 4.0, "centre_eV": -2.2, "lower_mark_eV": null, "upper_mark_eV": -0.1}, "Po 6p": {"electrons_per_atom": 4.1, "centre_eV": -2.45, "lower_mark_eV": -4.9, "upper_mark_eV": -0.8}, "I 5p": {"electrons_per_atom": 5.2, "centre_eV": -3.3, "lower_mark_eV": -5.2, "upper_mark_eV": -1.4}}, "shares_within_0.3_eV_of_the_valence_band_top_percent": {"Ta 5d": 77, "I 5p": 13, "Po 6p": 6, "the rest": 3}, "shares_within_0.3_eV_of_the_conduction_band_bottom_percent": {"Ta 5d": 70, "I 5p": 24, "Po 6p": 1, "the rest": 5}, "shares_of_the_highest_filled_state_percent": {"Ta 5d": 69, "I 5p": 21, "Po 6p": 6, "the rest": 4}, "shares_of_the_lowest_empty_state_percent": {"Ta 5d": 74, "I 5p": 19, "Po 6p": 1, "the rest": 6}}, "structure": {"cell": {"a": 7.633, "c": 7.113}, "sites": [["Ta", "3d", 0.1303, 0.8697, 0], ["Po", "1a", 0, 0, 0.3099], ["I", "1b", "1/3", "2/3", 0.7927], ["I", "3d", 0.5012, 0.4988, 0.2142], ["I", "3d", 0.8306, 0.1694, 0.7406]], "relaxed_in": "r²SCAN+rVV10", "starting_structure": "a calculated one, made by putting other elements into a structure from the Materials Project or the Crystallography Open Database, with its cell estimated from like compounds, by learned potentials and a fit to DFT's volumes"}, "ground_state": {"method": "r²SCAN+rVV10", "program": "our DFT code", "energy_above_hull_meV_per_atom": 3, "magnetic_order": "none"}, "notes_on_the_results": {"notes": ["Part of Ta 5d lies far down, among the s bands, which pull its lower mark down to −6.7 eV, so that isn't given as a value."]}, "run_times": {"this_property": ["Our DFT code, r²SCAN+rVV10 single point with density of states (11 atoms, 100 k-points, 648-point k-mesh for the density of states): 53 s on 16 vCPUs (AMD EPYC)."]}}